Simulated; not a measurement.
{"formula": "MgSO3·6H2O", "space_group": "R3", "property": "spin–orbit splittings at the band edges", "method": {"name": "r²SCAN with spin–orbit coupling", "program": "dft", "known_error": "In our tests on 11 semiconductors with no atom heavier than tellurium, r²SCAN's split-off energies were typically 5% under the measured ones (in Carrier and Wei, arXiv:cond-mat/0403409), while its gaps are usually too narrow, and its spin splittings have had only one test against measurement (Sakano et al., arXiv:1205.3005)."}, "notes": ["The bands, and so the gap, were made self-consistent with spin–orbit coupling, with no atom moved.", "Coordinates of k are in the reciprocal axes of the conventional cell.", "The remaining notes are on the crystal's structure and ground state.", "In a crystal of molecules, the gap in r²SCAN+rVV10 was typically 35 to 45% narrower than by G₀W₀ in our tests."], "structure": {"cell": {"a": 8.729, "c": 9}, "sites": [["Mg", "3a", 0, 0, -0.0021], ["H", "9b", 0.0143, 0.5977, 0.7869], ["H", "9b", 0.026, 0.8438, 0.2485], ["H", "9b", 0.035, 0.4793, 0.5042], ["H", "9b", 0.1269, 0.3626, 0.5015], ["S", "3a", 0, 0, 0.5034], ["O", "9b", 0.0009, 0.8101, 0.1419], ["O", "9b", 0.0524, 0.8725, 0.4309], ["O", "9b", 0.1318, 0.4676, 0.5465]], "relaxed_in": "r²SCAN+rVV10", "starting_structure": "a measured one from the Crystallography Open Database"}, "values": {"r²SCAN_gap_without_the_coupling_eV": 5.55, "r²SCAN_gap_with_the_coupling_eV": 5.55, "valence_top_at": "zone-boundary point k = (0, 1, 0.5)", "conduction_bottom_at": "Γ", "valence_spin_splitting_meV": 0, "valence_spin_splitting_coefficient_α_eV_Å": "under 0.05", "conduction_spin_splitting_meV": 0, "conduction_spin_splitting_coefficient_α_eV_Å": "under 0.05"}, "ground_state": {"method": "r²SCAN+rVV10", "program": "dft", "energy_above_hull_meV_per_atom": 17, "magnetic_order": "none"}, "notes_on_the_results": {"notes": ["Without the coupling, neither edge is a threefold level that lies clear of the other bands, so no split-off energy is given.", "Spins at the valence edge: the band's two branches lie within 1 meV of each other. Near the zone-boundary point k = (0, 1, 0.5) they have no splitting that is linear in k, or one with a coefficient under 0.05 eV Å.", "Spins at the conduction edge: the band's two branches lie within 1 meV of each other. Near Γ they have no splitting that is linear in k, or one with a coefficient under 0.05 eV Å. The fit gives about 0.016, which is too small to be resolved here."]}, "run_times": {"this_property": ["r²SCAN single point (23 atoms, 54 k-points): 10 s on 4 vCPUs (AMD EPYC).", "r²SCAN single point (23 atoms, 250 k-points): 9 s on 16 vCPUs (AMD EPYC).", "r²SCAN single point with band energies (23 atoms, 54 k-points, bands at 70 k-points): 8 s on 16 vCPUs (AMD EPYC).", "r²SCAN single point with band energies (23 atoms, 54 k-points, bands at 13 k-points): 10 s on 4 vCPUs (AMD EPYC).", "r²SCAN+SOC single point with band energies (23 atoms, 54 k-points, with a search for the band edges over many further k-points): 21 s on 16 vCPUs (AMD EPYC).", "Together these used 11 vCPU-minutes."]}}